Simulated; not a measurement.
{"formula": "Cs4CaSn3Br12", "space_group": "Im-3m", "property": "band gap", "method": {"name": "HSE06, without phonons or spin–orbit coupling, but for the values that name the coupling", "program": "dft", "known_error": "In our tests on 31 oxides and halides of Zn, Cd, Ga, In, Ge, Sn or Sb, HSE06's gap was nearly always narrower than the measured one, by 0.55 eV on average."}, "notes": ["Whether the gap is direct is left open, since the calculated cell is nearly 4 copies of a smaller one, whose bands it folds together.", "The change that spin–orbit coupling makes to the gap is from HSE06 made self-consistent with it.", "If this is a halide perovskite, its gap with the coupling is far too narrow: in our tests by 0.5 eV with germanium, and in static cubic cells by 1.1 to 2.1 with tin and 1.5 with lead."], "structure": {"cell": {"a": 11.516}, "sites": [["Cs", "8c", 0.25, 0.25, 0.25], ["Ca", "2a", 0, 0, 0], ["Sn", "6b", 0, 0.5, 0.5], ["Br", "12d", 0.25, 0, 0.5], ["Br", "12e", 0.2467, 0, 0]], "relaxed_in": "r²SCAN+rVV10", "starting_structure": "a calculated one from the Alexandria database"}, "values": {"band_gap_eV": 1.93, "gap_type": null, "least_direct_gap_eV": null, "band_gap_with_spin_orbit_eV": 1.62}, "ground_state": {"method": "r²SCAN+rVV10", "program": "dft", "energy_above_hull_meV_per_atom": 15, "band_gap_eV": 1.6, "band_gap_with_spin_orbit_eV": 1.31, "magnetic_order": "none"}, "run_times": {"this_property": ["HSE06 single point with band energies (20 atoms, 3×3×3 k-mesh, bands at 2 k-points): 56 s on 16 vCPUs (Intel Xeon).", "HSE06 single point (20 atoms, 2×2×2 k-mesh): 15 s on 16 vCPUs (Intel Xeon).", "HSE06+SOC single point (20 atoms, 2×2×2 k-mesh): 53 s on 32 vCPUs (Intel Xeon).", "Together these used 47 vCPU-minutes."]}}